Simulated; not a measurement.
{"formula": "MgIn14Sn", "space_group": "Amm2", "property": "Bader charges", "method": {"name": "r²SCAN, with Bader's analysis of the density", "program": "our DFT code", "known_error": "In our tests on over 100 crystals, our DFT code's and VASP's mean charges of an element differed by 0.01 e in the median, and by about 0.3 e at most, in perchlorates, where our DFT code's match a calculation with all the electrons."}, "notes": ["Sites are numbered by element in the order of the structure's list, and are given only where an element's atoms differ by 0.05 e or more.", "A Bader charge is not an oxidation state: in a salt it's usually smaller, and in an alloy it also counts how the atoms share the space.", "Our own script averages the atoms' charges, and gives any maximum of the density on a bond between two like atoms of a non-metal or metalloid to those atoms.", "Electrons between the atoms, as in an electride, count as an atom's unless the density has a maximum there.", "The values leave out spin–orbit coupling.", "The remaining notes are on the crystal's structure and ground state.", "r²SCAN puts grey tin, the reference for Sn, about 0.1 eV per atom too far below white tin, the metal (against the real difference in Mehl et al., arXiv:2010.07168). So a metal's formation energy can be about 0.1 eV too high for each Sn atom, as our fit to measured intermetallics also finds, with a wide scatter. That changes its energy above the hull only where elemental Sn is a competing phase."], "values": {"mean_charges_e": {"Mg": 1.4, "In": -0.07, "Sn": -0.47}, "charges_of_unlike_sites_e": {"In1": -0.01, "In2": 0.01, "In3": -0.11, "In4": 0.03, "In5": -0.2, "In6": -0.01, "In7": -0.09}, "mean_basin_volumes_Å3": {"Mg": 9.1, "In": 26.8, "Sn": 31.3}}, "structure": {"cell": {"a": 10.976, "b": 6.558, "c": 11.539}, "sites": [["Mg", "2a", 0, 0, 0], ["In", "2b", 0.5, 0, 0.1663], ["In", "2b", 0.5, 0, 0.6705], ["In", "4c", 0.2454, 0, 0.836], ["In", "4c", 0.2567, 0, 0.3328], ["In", "4d", 0, 0.2497, 0.2493], ["In", "4e", 0.5, 0.2477, 0.9215], ["In", "8f", 0.2435, 0.2499, 0.0845], ["Sn", "2a", 0, 0, 0.4903]], "relaxed_in": "r²SCAN", "starting_structure": "a calculated one from the Alexandria database"}, "ground_state": {"method": "r²SCAN", "program": "our DFT code", "energy_above_hull_meV_per_atom": 44, "magnetic_order": "none"}, "run_times": {"this_property": ["Our DFT code, r²SCAN single point with Bader charges (16 atoms, 600 k-points): 52 s on 16 vCPUs (AMD EPYC)."]}}